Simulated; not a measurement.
{"material": "amorphous SiO₂/largely crystalline HfO₂ with an oxide layer of 50% Sm and 50% Te", "family": "dipole layers between amorphous silica and largely crystalline hafnia", "design": {"dopant": "Sm", "codopant": "Te", "share": 50}, "added_cations_1e14_per_cm2": {"Sm": 3.63, "Te": 3.63}, "method": "Learned potentials made this structure. NEP89 quenched the two films, and PET-MAD relaxed them, and then, with every mass set to 25 u, melted the middle of the stack at 5000 K, held it at 3200 K for 4.5 ps, cooled it to 1400 K in 9 ps and then to 100 K, and relaxed it. r²SCAN in our DFT code at 500 eV (PAW, Γ point, dipole correction) then relaxed it for up to 12 steps, towards 0.12 eV/Å. Atoms tagged 0 stayed where the potentials put them, and those tagged 2 moved as one body. The undoped stacks' and crystalline oxides' values were calculated beforehand in our DFT code, with the same PAW files. A threshold shift is the vacuum step of a blank, which is the same stack with a layer of HfO₂, less this stack's. The learned potential is poor for open 4f shells, so it melted Y in place of Sm, and only the DFT relaxation tells the two apart. There Sm is trivalent, with its 4f electrons held in the core, so their levels are left out of the gap.", "check_against_measurements": "This method missed its check: for six elements, differences between mean shifts were 0.32 V off, where 0.25 was allowed and predicting no change gives 0.44. That supports a large change's direction, and not its size. The other quantities are unchecked. No measured shift was compared for Sm. No measured shift was compared for Te.", "limits": "There is no silicon channel, gate metal or fixed charge, and the layer was put at the interface by hand. The potentials have no explicit long-range electrostatics. PET-MAD's energies favour large dipoles more than r²SCAN's do, so it probably exaggerates differences between layers. The slab's free faces can set its gap. The melt's height is fixed by an assumed volume for each oxide, which the added thickness mostly repeats.", "note": "This is one small glass. Its step scatters from glass to glass by 0.6 to 1.2 V, depending on the layer, so only the mean of many is a prediction. A state's shares are as our DFT code divides it among the atoms, and another division would give other shares.", "caution": "Some of these results are doubtful; see the notes after them.", "zero_of_the_shifts": "The blank only adds HfO₂ to HfO₂, which should shift nothing, yet its vacuum step lies 0.26 ± 0.05 V from that of the stack with no layer, for an unknown cause. So the zero of these shifts is unsure by about that much, and those from the blank were mostly more negative than the measured ones.", "threshold_shift_of_all_cells_V": {"mean": -0.492, "standard_error": 0.078, "cells": 128, "mean_from_the_stack_with_no_layer": -0.228}, "r2SCAN": {"vacuum_step_hafnia_less_silica_eV": -0.02, "slab_gap_eV": 2.309, "highest_filled_state_shares": {"O": 0.94, "Si": 0.0, "Hf": 0.06, "Sm": 0.0, "Te": 0.0}, "lowest_empty_state_shares": {"O": 0.42, "Si": 0.0, "Hf": 0.03, "Sm": 0.02, "Te": 0.53}, "threshold_shift_V": -1.573, "largest_force_left_eV_per_angstrom": 0.087, "dopants": {"Sm": {"effective_coordination_number": 5.25, "oxygen_bond_angstrom": 2.32, "share_of_its_oxygens_on_Si": 0.12, "share_of_its_oxygens_on_Hf": 0.53}, "Te": {"effective_coordination_number": 2.98, "oxygen_bond_angstrom": 1.877, "share_of_its_oxygens_on_Si": 0.0, "share_of_its_oxygens_on_Hf": 0.58}}, "Si_O_Si_bridges": 47, "oxygens_on_one_Si": 2, "O_O_bonds": 0}, "structure_from_the_learned_potentials": {"cell_angstrom": [10.5, 10.5, 30.0], "elements": "O O O Si O O Si O O Si Si Si O O Si Si O Si O Si O Si Si Si O O Si O Si O O O Si Si O O Si O O Si O O Si O O O O O O O O O O Si O Si Si O O Si O O O O O O O O Si O O O O O O O Hf Hf Hf Hf Hf Hf O Hf O Hf O O O O Hf O Hf O O O Hf O O Hf O O O O O O Hf Hf O O O O Hf Hf O O O O O O O O O O Hf O O O O O Hf Hf Hf Hf O Hf O Hf O O O O O Hf O Sm Sm O O O O Sm Te O Te O Te O O O O Te Sm O O O", "tags": "1001000010000011101111011111001000101000010000101111001100011000011101012112222121111112122211222211221111112121212121112122212122112222121212211111111111111111111111", "positions_angstrom": [[1.466, 10.256, 12.809], [1.394, 6.51, 7.578], [8.62, 4.161, 5.321], [0.434, 6.586, 11.171], [8.257, 10.079, 8.86], [5.277, 7.773, 5.792], [3.845, 8.242, 6.36], [9.301, 0.424, 6.759], [5.055, 8.378, 10.278], [4.896, 7.31, 9.071], [1.675, 0.043, 8.946], [8.517, 4.153, 8.449], [9.757, 8.275, 7.492], [2.667, 0.768, 7.909], [8.466, 10.002, 10.505], [7.06, 2.274, 11.166], [5.037, 1.482, 15.535], [6.628, 7.547, 6.646], [4.268, 5.964, 9.766], [2.724, 0.222, 11.939], [4.048, 2.262, 10.069], [7.452, 7.69, 12.513], [4.367, 3.67, 6.363], [4.66, 8.329, 11.854], [10.041, 10.065, 10.945], [9.88, 5.484, 11.772], [8.365, 5.023, 11.369], [3.807, 6.974, 12.139], [2.022, 5.938, 6.195], [6.277, 7.185, 8.213], [7.995, 8.628, 11.266], [3.202, 4.806, 6.229], [3.911, 0.792, 6.899], [8.727, 9.536, 7.41], [6.546, 2.595, 9.659], [3.847, 7.892, 7.964], [0.095, 9.467, 12.378], [3.892, 2.138, 5.94], [4.679, 3.568, 7.953], [0.535, 7.675, 8.298], [0.061, 2.708, 6.489], [8.078, 3.428, 11.723], [7.195, 4.681, 5.991], [7.486, 8.92, 6.578], [1.434, 8.998, 8.542], [0.747, 5.16, 5.478], [0.505, 7.881, 12.15], [3.81, 9.864, 6.118], [10.489, 7.09, 9.708], [7.692, 0.79, 11.173], [8.094, 7.669, 13.98], [3.163, 1.727, 12.408], [7.202, 4.192, 7.529], [10.064, 4.243, 6.14], [7.332, 6.159, 11.895], [3.44, 5.732, 11.158], [5.148, 2.332, 8.881], [7.341, 6.294, 5.93], [0.371, 0.977, 8.745], [4.186, 2.704, 11.613], [2.325, 0.119, 10.401], [2.702, 7.331, 5.606], [9.688, 4.899, 7.592], [8.979, 2.593, 8.565], [5.714, 4.137, 5.513], [1.837, 5.784, 11.012], [3.849, 4.286, 11.81], [8.271, 5.002, 9.768], [9.943, 1.676, 7.614], [5.959, 8.272, 12.771], [5.21, 1.019, 7.894], [3.94, 9.711, 12.256], [9.975, 0.802, 24.679], [0.859, 6.734, 19.509], [4.358, 1.551, 19.283], [1.226, 3.195, 22.663], [2.978, 4.612, 23.145], [1.225, 1.95, 24.251], [8.231, 7.194, 24.254], [8.037, 2.927, 17.304], [6.477, 4.614, 23.144], [8.381, 3.184, 20.515], [4.729, 9.196, 15.297], [6.348, 5.753, 19.122], [1.54, 1.435, 19.626], [2.897, 0.039, 18.958], [7.887, 4.385, 18.736], [8.237, 8.444, 22.672], [9.617, 9.782, 13.568], [1.227, 5.723, 22.864], [9.978, 9.859, 23.157], [1.229, 8.444, 22.671], [1.058, 3.17, 20.503], [6.48, 7.066, 20.527], [9.981, 8.491, 24.634], [2.977, 8.493, 24.627], [8.227, 1.948, 24.249], [2.975, 3.245, 24.62], [4.843, 4.109, 18.818], [4.663, 2.549, 17.345], [9.976, 3.244, 24.625], [4.726, 0.474, 22.861], [8.072, 4.685, 14.095], [2.523, 6.38, 17.392], [6.178, 9.745, 21.017], [1.342, 4.27, 18.843], [4.849, 8.173, 20.571], [2.754, 5.718, 19.375], [4.728, 5.727, 22.856], [4.516, 6.713, 18.976], [6.474, 3.244, 24.615], [3.012, 4.102, 20.905], [2.975, 9.861, 23.154], [6.495, 0.184, 19.304], [2.982, 6.05, 24.673], [6.481, 4.364, 20.965], [8.229, 0.471, 22.865], [9.952, 4.4, 20.989], [6.614, 6.828, 17.461], [10.149, 9.561, 21.067], [2.976, 0.804, 24.676], [9.227, 2.203, 18.664], [1.224, 0.472, 22.866], [4.724, 3.201, 22.661], [6.476, 9.862, 23.153], [6.708, 1.876, 20.47], [6.478, 6.051, 24.672], [2.888, 1.424, 17.2], [8.232, 3.195, 22.663], [8.229, 5.724, 22.861], [10.075, 0.386, 19.57], [4.963, 3.036, 20.583], [4.725, 1.95, 24.245], [4.73, 7.197, 24.251], [9.977, 6.049, 24.677], [9.978, 4.61, 23.149], [8.599, 2.147, 15.409], [1.228, 7.196, 24.256], [1.074, 9.538, 18.966], [6.479, 8.493, 24.625], [2.985, 7.106, 20.861], [4.728, 8.449, 22.669], [6.474, 0.804, 24.674], [1.262, 8.333, 20.601], [9.586, 7.378, 16.419], [7.781, 6.341, 15.704], [4.429, 7.632, 16.934], [9.497, 4.45, 16.319], [6.376, 3.975, 16.332], [0.543, 0.176, 16.172], [8.324, 10.174, 18.867], [0.401, 5.997, 17.518], [5.94, 10.493, 14.745], [6.497, 1.746, 17.768], [9.474, 3.58, 14.57], [7.266, 10.047, 15.989], [5.177, 4.381, 14.869], [3.769, 3.904, 16.016], [2.809, 9.364, 17.089], [9.882, 1.834, 20.988], [2.984, 9.665, 20.843], [2.371, 0.183, 15.803], [9.302, 9.396, 15.608], [4.843, 9.401, 18.788], [5.714, 2.379, 12.109], [5.298, 6.223, 15.146]]}, "structure_after_r2SCAN": {"cell_angstrom": [10.5, 10.5, 30.0], "elements": "O O O Si O O Si O O Si Si Si O O Si Si O Si O Si O Si Si Si O O Si O Si O O O Si Si O O Si O O Si O O Si O O O O O O O O O O Si O Si Si O O Si O O O O O O O O Si O O O O O O O Hf Hf Hf Hf Hf Hf O Hf O Hf O O O O Hf O Hf O O O Hf O O Hf O O O O O O Hf Hf O O O O Hf Hf O O O O O O O O O O Hf O O O O O Hf Hf Hf Hf O Hf O Hf O O O O O Hf O Sm Sm O O O O Sm Te O Te O Te O O O O Te Sm O O O", "tags": "1001000010000011101111011111001000101000010000101111001100011000011101012112222121111112122211222211221111112121212121112122212122112222121212211111111111111111111111", "positions_angstrom": [[1.466, 10.241, 12.793], [1.394, 6.51, 7.578], [8.62, 4.161, 5.321], [0.441, 6.57, 11.166], [8.257, 10.079, 8.86], [5.277, 7.773, 5.792], [3.845, 8.242, 6.36], [9.301, 0.424, 6.759], [5.056, 8.376, 10.275], [4.896, 7.31, 9.071], [1.675, 0.043, 8.946], [8.517, 4.153, 8.449], [9.757, 8.275, 7.492], [2.667, 0.768, 7.909], [8.459, 9.953, 10.51], [7.065, 2.229, 11.148], [5.144, 1.412, 15.603], [6.628, 7.547, 6.646], [4.275, 5.96, 9.76], [2.731, 0.203, 11.938], [4.043, 2.262, 10.058], [7.473, 7.625, 12.502], [4.367, 3.67, 6.363], [4.68, 8.316, 11.858], [10.032, 10.027, 10.943], [9.898, 5.456, 11.746], [8.386, 4.967, 11.377], [3.815, 6.968, 12.133], [2.022, 5.938, 6.195], [6.277, 7.185, 8.213], [8.002, 8.556, 11.234], [3.202, 4.806, 6.229], [3.911, 0.792, 6.899], [8.727, 9.536, 7.41], [6.552, 2.567, 9.642], [3.847, 7.892, 7.964], [0.09, 9.444, 12.386], [3.892, 2.138, 5.94], [4.679, 3.568, 7.953], [0.535, 7.675, 8.298], [0.061, 2.708, 6.489], [8.108, 3.364, 11.665], [7.195, 4.681, 5.991], [7.486, 8.92, 6.578], [1.434, 8.998, 8.542], [0.747, 5.16, 5.478], [0.515, 7.86, 12.148], [3.81, 9.864, 6.118], [10.501, 7.081, 9.701], [7.665, 0.732, 11.171], [8.152, 7.584, 13.943], [3.166, 1.713, 12.399], [7.202, 4.192, 7.529], [10.064, 4.243, 6.14], [7.335, 6.08, 11.915], [3.452, 5.723, 11.156], [5.148, 2.332, 8.881], [7.341, 6.294, 5.93], [0.371, 0.977, 8.745], [4.192, 2.691, 11.604], [2.335, 0.109, 10.394], [2.702, 7.331, 5.606], [9.688, 4.899, 7.592], [8.979, 2.593, 8.565], [5.714, 4.137, 5.513], [1.851, 5.778, 11.004], [3.856, 4.273, 11.799], [8.27, 4.996, 9.766], [9.943, 1.676, 7.614], [5.988, 8.231, 12.759], [5.21, 1.019, 7.894], [3.957, 9.701, 12.247], [10.117, 0.694, 24.791], [0.977, 6.594, 19.702], [4.494, 1.426, 19.395], [1.368, 3.087, 22.775], [3.12, 4.504, 23.256], [1.368, 1.842, 24.363], [8.374, 7.086, 24.366], [8.18, 2.81, 17.414], [6.62, 4.505, 23.256], [8.522, 3.071, 20.63], [4.687, 9.169, 15.251], [6.481, 5.633, 19.226], [1.671, 1.31, 19.727], [3.015, -0.081, 19.071], [8.043, 4.274, 18.816], [8.379, 8.336, 22.784], [9.612, 9.764, 13.573], [1.37, 5.615, 22.976], [10.121, 9.75, 23.269], [1.371, 8.336, 22.783], [1.195, 3.037, 20.629], [6.631, 6.969, 20.607], [10.124, 8.383, 24.746], [3.119, 8.385, 24.739], [8.369, 1.839, 24.361], [3.117, 3.137, 24.731], [5.026, 3.958, 18.914], [4.789, 2.43, 17.474], [10.118, 3.135, 24.736], [4.868, 0.366, 22.972], [8.295, 4.436, 14.06], [2.619, 6.264, 17.539], [6.313, 9.643, 21.109], [1.497, 4.129, 18.973], [4.994, 8.057, 20.684], [2.866, 5.607, 19.525], [4.871, 5.619, 22.968], [4.644, 6.558, 19.111], [6.617, 3.136, 24.727], [3.162, 3.998, 21.014], [3.117, 9.753, 23.265], [6.613, 0.064, 19.399], [3.124, 5.942, 24.784], [6.617, 4.258, 21.064], [8.371, 0.363, 22.977], [10.091, 4.277, 21.084], [6.726, 6.669, 17.534], [10.285, 9.456, 21.169], [3.119, 0.696, 24.787], [9.371, 2.078, 18.744], [1.367, 0.364, 22.978], [4.866, 3.092, 22.773], [6.619, 9.754, 23.265], [6.852, 1.769, 20.542], [6.621, 5.942, 24.784], [3.022, 1.318, 17.297], [8.375, 3.087, 22.775], [8.372, 5.616, 22.972], [10.205, 0.253, 19.668], [5.117, 2.916, 20.702], [4.868, 1.842, 24.357], [4.872, 7.089, 24.363], [10.12, 5.94, 24.789], [10.121, 4.502, 23.261], [8.687, 1.937, 15.509], [1.371, 7.087, 24.367], [1.204, 9.401, 19.063], [6.622, 8.384, 24.736], [3.127, 7.014, 20.987], [4.87, 8.341, 22.78], [6.617, 0.696, 24.785], [1.4, 8.227, 20.734], [9.67, 7.285, 16.442], [7.881, 6.166, 15.693], [4.53, 7.496, 16.995], [9.63, 4.251, 16.354], [6.548, 3.881, 16.347], [0.679, 0.148, 16.237], [8.448, 10.07, 18.924], [0.457, 5.87, 17.665], [5.987, 10.408, 14.799], [6.623, 1.639, 17.848], [9.623, 3.319, 14.661], [7.186, 9.819, 16.093], [5.272, 4.212, 14.953], [3.906, 3.815, 16.154], [2.906, 9.279, 17.161], [10.012, 1.715, 21.075], [3.116, 9.565, 20.946], [2.503, 0.104, 15.897], [9.353, 9.368, 15.713], [4.968, 9.278, 18.878], [5.719, 2.361, 12.086], [5.384, 6.061, 15.144]]}, "notes_on_the_results": {"known_limit": "Where our DFT code holds a lanthanide's 4f shell in the core, it uses pslibrary's PAW files with an added f projector. That projector was set by agreement with VASP, so a repeat in VASP isn't wholly independent. "}, "run_times": ["melt and quench of 2 cells with the learned potential PET-MAD, 64 runs (166 atoms): 2,149 to 7,914 s each on 4 vCPUs (AMD EPYC, Intel Xeon).", "r²SCAN relaxation in our DFT code, 128 runs (166 atoms): 129 to 959 s each on 16 vCPUs (AMD EPYC, Intel Xeon).", "HSE06 single point in our DFT code, 4 runs (166 atoms): 522 to 1,186 s each on 16 vCPUs (AMD EPYC, Intel Xeon)."]}